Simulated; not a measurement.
{"formula": "CsNp2Cl6", "space_group": "C2/m", "property": "band gap", "method": {"name": "HSE06, without phonons or spin–orbit coupling", "program": "dft", "known_error": "We have no test on such magnets, and in our tests on four magnetic dioxides of actinides HSE06 missed the measured gap by 0.3 eV on average."}, "notes": ["The least direct gap is taken within one spin.", "Spin–orbit coupling, which is left out, splits the 5f bands of neptunium, and may change this gap markedly.", "Coordinates of k are in the reciprocal axes of the conventional cell.", "The remaining notes are on the crystal's structure and ground state.", "A partly filled 5f shell has several states in r²SCAN, and a calculation can end in one that is up to 0.1 eV per atom above the lowest, with another gap and another ranking of the magnetic orders. An order of the 5f electrons can distort a crystal far more here than it really does: in our tests it strained a cubic one by 3.5%.", "The ground state's moments on neptunium are the spins alone, without the orbital moments that spin–orbit coupling brings. The real moments on neptunium, and their order, may be quite different, or they may vanish.", "r²SCAN puts the filled 5f levels of neptunium too high and the empty ones too low, so the real gap may be much wider than r²SCAN's, as it was by 1.5 to 2 eV in our tests of three dioxides.", "r²SCAN+rVV10 can choose the wrong magnetic order, or give one to a crystal that really has none."], "caution": "The crystal's structure or ground state is in some doubt; see the notes after the results.", "structure": {"cell": {"a": 7.418, "b": 11.839, "c": 7.685, "beta": 91.91}, "sites": [["Cs", "2a", 0, 0, 0], ["Np", "4h", 0, 0.3432, 0.5], ["Cl", "4i", 0.3398, 0, 0.7122], ["Cl", "8j", 0.1929, 0.1902, 0.2894]], "relaxed_in": "r²SCAN+rVV10", "starting_structure": "a guess, made by putting other elements into a known structure and scaling its cell"}, "values": {"band_gap_eV": 1.3, "gap_type": "indirect", "valence_top_at": "zone-boundary point k = (0, 0, 0.5)", "conduction_bottom_at": "zone-boundary point k = (0.5, 0.5, 0)", "least_direct_gap_eV": 1.42, "least_direct_gap_at": "zone-boundary point k = (0.5, 0.5, 0)", "band_gap_with_spin_orbit_eV": null}, "ground_state": {"method": "r²SCAN+rVV10", "program": "dft", "energy_above_hull_meV_per_atom": 135, "band_gap_eV": 0.45, "band_gap_with_spin_orbit_eV": 0.48, "magnetic_order": "ferromagnetic", "kind_of_order_is_decided_in_this_method": false}, "notes_on_the_results": {"notes": ["Both edges belong to the majority spin.", "HSE06 with spin–orbit coupling isn't set up here for magnets. The change that the coupling makes in r²SCAN+rVV10 would leave a gap of 1.33 eV, but what it does to this partly filled shell there needn't hold in HSE06.", "The remaining notes are on the crystal's structure and ground state.", "The crystal's relaxation began in space group P-31m with 9 atoms in the primitive cell, and didn't keep that symmetry.", "The magnetic order is undecided, since the lowest states are too close to rank with confidence.", "A run with spin–orbit coupling can settle in several states, so it was started both afresh and from the saved density of a run without the coupling. The start from the density gives the values with the coupling, since it ended 110 meV per Np atom below the fresh start, which had a gap of 0.86 eV. These starts can't rule out a still lower state. Each run that read the density was on the DFT code, and its time includes a repeat of the run that saved it."]}, "run_times": {"this_property": ["HSE06 single point with band energies, 2 runs (9 atoms, 3×3×3 k-mesh, bands at 6 k-points, spin-polarised): 7.2 to 10 min each on 16 vCPUs (Intel Xeon).", "PBEsol+U single point, 2 runs (9 atoms, 8 k-points, spin-polarised): 21 s to 2.2 min each on 4 vCPUs (Intel Xeon).", "PBEsol+U search for the lowest filling of the orbitals (9 atoms, 8 k-points, spin-polarised, light settings): 2.0 min on 4 vCPUs (Intel Xeon).", "Together these used 4.9 vCPU-hours."]}}